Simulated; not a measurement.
{"formula": "Sr2MnNbO6", "space_group": "I4/m", "property": "altermagnetism and spin splitting", "method": {"name": "r²SCAN+U (U = 1.7 eV on Mn)", "program": "dft", "known_error": "Its classing of a given order agreed with a second analysis for all 137 antiferromagnets in our tests, so it is as sure as the calculated order and structure."}, "notes": ["The remaining notes are on the crystal's structure and ground state.", "In our tests on oxides, the gap in r²SCAN with a U missed measured ones by 0.5 eV on average, and was about as often too wide as too narrow.", "r²SCAN+U can choose the wrong magnetic order, or give one to a crystal that really has none."], "structure": {"cell": {"a": 5.461, "c": 8.383}, "sites": [["Sr", "4d", 0, 0.5, 0.25], ["Mn", "2a", 0, 0, 0], ["Nb", "2b", 0, 0, 0.5], ["O", "4e", 0, 0, 0.265], ["O", "8h", 0.2053, 0.2863, 0]], "relaxed_in": "r²SCAN+U (U = 1.7 eV on Mn)", "starting_structure": "a calculated one from the Open Quantum Materials Database"}, "values": {"is_altermagnet": false, "largest_spin_moment_within_a_sphere_μB": 3.3}, "ground_state": {"method": "r²SCAN+U", "program": "dft", "energy_above_hull_meV_per_atom": 0, "magnetic_order": "antiferromagnetic"}, "notes_on_the_results": {"notes": ["In the calculated order, spins are opposed in all of the Mn–Mn pairs at 5.46 Å and in half at 5.70 Å. The real crystal's pattern can be another.", "It isn't an altermagnet, since a translation takes one spin's atoms to the other's, which makes the two spins' bands the same at every k-point.", "The remaining notes are on the crystal's structure and ground state.", "The crystal's relaxation began in space group P-1 with 10 atoms in the primitive cell, and ended within 0.03 Å of the higher symmetry of space group I4/m."]}}